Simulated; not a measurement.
{"formula": "Mg14HfZn", "space_group": "P-6m2", "property": "Bader charges", "method": {"name": "r²SCAN, with Bader's analysis of the density", "program": "our DFT code", "known_error": "In our tests on over 100 crystals, our DFT code's and VASP's mean charges of an element differed by 0.01 e in the median, and by about 0.3 e at most, in perchlorates, where our DFT code's match a calculation with all the electrons."}, "notes": ["Sites are numbered by element in the order of the structure's list, and are given only where an element's atoms differ by 0.05 e or more.", "A Bader charge is not an oxidation state: in a salt it's usually smaller, and in an alloy it also counts how the atoms share the space.", "Our own script averages the atoms' charges, and gives any maximum of the density on a bond between two like atoms of a non-metal or metalloid to those atoms.", "Electrons between the atoms, as in an electride, count as an atom's unless the density has a maximum there.", "The values leave out spin–orbit coupling."], "caution": "The crystal's structure or ground state is in some doubt; see the notes after the results.", "structure": {"cell": {"a": 6.327, "c": 10.036}, "sites": [["Mg", "2g", 0, 0, 0.2423], ["Mg", "3j", 0.8286, 0.1714, 0], ["Mg", "3k", 0.8357, 0.1643, 0.5], ["Mg", "6n", 0.4948, 0.5052, 0.2543], ["Hf", "1c", "1/3", "2/3", 0], ["Zn", "1d", "1/3", "2/3", 0.5]], "relaxed_in": "r²SCAN", "starting_structure": "a calculated one from the Alexandria database"}, "values": {"mean_charges_e": {"Mg": 0.63, "Hf": -6.29, "Zn": -2.27}, "charges_of_unlike_sites_e": {"Mg1": 0.06, "Mg2": 0.93, "Mg3": 0.05, "Mg4": 0.96}, "mean_basin_volumes_Å3": {"Mg": 15.8, "Hf": 83.8, "Zn": 40.6}, "electrons_outside_the_atoms_per_formula_unit": 0.27}, "ground_state": {"method": "r²SCAN", "program": "our DFT code", "energy_above_hull_meV_per_atom": 73, "magnetic_order": "none"}, "notes_on_the_results": {"notes": ["The density has maxima away from the nuclei, whose 0.27 electrons per formula unit belong to no atom.", "The remaining notes are on the crystal's structure and ground state.", "Another structure of this formula, one from the Materials Project in space group Amm2, lies 6 meV per atom below the crystal."]}, "run_times": {"this_property": ["Our DFT code, r²SCAN single point with Bader charges (16 atoms, 847 k-points): 40 s on 16 vCPUs (AMD EPYC)."]}}